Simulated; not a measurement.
{"formula": "Cs3LiSc2Cl9", "space_group": "P-3m1", "property": "relaxed structure and formation energy", "method": {"name": "r²SCAN+rVV10", "program": "dft"}, "notes": ["A learned potential took the relaxation's first steps, and DFT finished it. No distortion of lower symmetry was looked for, except any that an order of spins or orbitals brings, so the crystal may be unstable against one.", "The hull is built from a list of measured and predicted phases of these elements, in the same method. Most of those were relaxed by a learned potential and then loosely by DFT, which in a few left the potential's cell as it was.", "In our tests the cohesive energies of 22 transition metals missed by 0.4 eV per atom on average, and a compound carries its elements' errors in proportion.", "A label such as Cs1 counts that element's sites, in the structure's order.", "The formation energy is relative to bcc Cs, bcc Li, hcp Sc (ferromagnetic in r²SCAN+rVV10, unlike the real metal; the moments lower that metal by about 40 meV per Sc atom) and Cl₂ molecules.", "Our list of phases has no other structure of this formula, so none was compared.", "Without a U, r²SCAN+rVV10 can turn an insulating oxide or halide with moments into a metal.", "r²SCAN+rVV10 can give a metal moments that are too large, or that the real one lacks, and can choose the wrong order."], "caution": "Some of these results are doubtful; see the notes after them.", "values": {"formation_energy_eV_per_atom": -2.422, "energy_above_hull_meV_per_atom": 16, "cohesive_energy_eV_per_atom": 4.03, "band_gap_eV": 0.0, "states_at_fermi_level_per_eV_per_atom": 0.25, "unenhanced_sommerfeld_coefficient_mJ_per_K2_per_mol_of_atoms": 0.59, "density_g_per_cm3": 3.38, "volume_Å3_per_atom": 26.66, "magnetic_order": "ferromagnetic", "kind_of_order_is_decided_in_this_method": false, "net_moment_μB_per_formula_unit": 1.0, "dimensions_of_bonding": 3, "is_polar": false, "nearest_neighbours_Å": {"Sc–Cl": 2.49, "Li–Cl": 2.59, "Cs–Cl": 3.58}, "neighbours": {"Cs1": "12 Cl (6 at 3.58 and 6 at 3.62 Å) [CsCl₁₂ cuboctahedron]", "Cs2": "12 Cl (3 at 3.58, 6 at 3.62 and 3 at 3.66 Å) [CsCl₁₂ cuboctahedron]", "Li": "6 Cl at 2.59 Å [LiCl₆ octahedron]", "Sc": "6 Cl (3 at 2.49 and 3 at 2.58 Å) [ScCl₆ octahedron]", "Cl1": "2 Sc at 2.58 Å (180° apart) and 4 Cs (2 at 3.62 and 2 at 3.66 Å)", "Cl2": "1 Sc at 2.49 Å, 1 Li at 2.59 Å and 4 Cs (2 at 3.58 and 2 at 3.62 Å)"}, "lowest_mixture_of_other_formulas": [{"formula": "Cs2LiScCl6", "space_group": "R-3m", "share_of_atoms": 0.667, "formation_energy_eV_per_atom": -2.468, "structure_is_from": "the Materials Project"}, {"formula": "Cs3Sc2Cl9", "space_group": "R-3c", "share_of_atoms": 0.311, "formation_energy_eV_per_atom": -2.547, "structure_is_from": "the Materials Project"}, {"formula": "Sc", "share_of_atoms": 0.022}], "energy_above_that_mixture_meV_per_atom": 16}, "structure": {"cell": {"a": 7.238, "c": 8.814}, "sites": [["Cs", "1a", 0, 0, 0], ["Cs", "2d", "1/3", "2/3", 0.3413], ["Li", "1b", 0, 0, 0.5], ["Sc", "2d", "1/3", "2/3", 0.8278], ["Cl", "3e", 0.5, 0, 0], ["Cl", "6i", 0.1675, 0.8325, 0.6716]], "relaxed_in": "r²SCAN+rVV10", "before_relaxation": {"source": "a calculated one from the Alexandria database", "space_group": "P-3m1", "cell": {"a": 7.359, "c": 9.031}, "sites": [["Cs", "1a", 0, 0, 0], ["Cs", "2d", "1/3", "2/3", 0.343], ["Li", "1b", 0, 0, 0.5], ["Sc", "2d", "1/3", "2/3", 0.8301], ["Cl", "3e", 0.5, 0, 0], ["Cl", "6i", 0.1696, 0.8304, 0.674]]}}, "notes_on_the_results": {"notes": ["The states at the Fermi level are averaged over about 0.1 eV. Its bands overlap so little that this average may be what gives it most of them, so they and the Sommerfeld coefficient are only rough.", "Through its 6 Cl, Li shares corners with 6 Sc. Through its 6 Cl, Sc shares corners with 3 Li and 3 Sc (Sc–Cl–Sc 180°). That count leaves out Cs.", "The magnetic order is undecided, since the lowest states are too close to rank with confidence.", "The Sc ions lie on a symmetry axis and, by a rough count from the net moment, may have their d level partly filled, and no run started from a Jahn–Teller distortion that alternates from ion to ion. So r²SCAN+rVV10 could have missed a gap that needs such a distortion, or an order of the orbitals or charges.", "It has no gap, as the valence and conduction bands overlap, by at least 0.14 eV."], "on_the_method": {"known_error": "On compounds with a large volume per atom in our tests, it missed measured formation enthalpies by 0.06 eV per atom and volumes by 1.7% on average. Its competing phases and elements may have used any of our builds. Put on one zero, their energies agreed within 0.13 meV per atom in nine of ten, but about one magnetic run in fifty ended in another state."}}, "run_times": {"relaxation_and_ground_state": ["The learned potential PET-MAD, first guess at the structure, which DFT may not use (15 atoms): 7 s on 4 vCPUs (AMD EPYC).", "r²SCAN+rVV10 single point, 2 runs (15 atoms): 12 s (4×4×4 k-mesh, light settings) and 36 s (36 k-points, spin-polarised) on 4 vCPUs (Intel Xeon).", "r²SCAN+rVV10 single point, 11 runs (spin-polarised): from 9 s (15 atoms, 4×4×4 k-mesh, light settings) to 75 s (30 atoms, 144 k-points) on 16 vCPUs, summing to 5.2 min.", "r²SCAN+rVV10 relaxation, 3 runs (spin-polarised, 5 steps): from 25 s (15 atoms, 5×5×5 k-mesh) to 40 s (30 atoms, 36 k-points) on 16 vCPUs (Intel Xeon), summing to 94 s.", "r²SCAN+rVV10 single point (15 atoms, 4×4×4 k-mesh, spin-polarised, light settings): 59 s on 16 vCPUs (Intel Xeon).", "r²SCAN+rVV10 single point with band energies, 4 runs (15 atoms, 288 k-points, spin-polarised): from 19 s (bands at 6 k-points) to 45 s (bands at 14 k-points) on 16 vCPUs (Intel Xeon), summing to 2.0 min.", "Together these used 2.7 vCPU-hours."]}}